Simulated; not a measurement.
{"material": "amorphous SiO₂/largely crystalline HfO₂ with an oxide layer of 75% Al and 25% Ho", "family": "dipole layers between amorphous silica and largely crystalline hafnia", "design": {"dopant": "Al", "codopant": "Ho", "share": 25}, "added_cations_1e14_per_cm2": {"Al": 5.44, "Ho": 1.81}, "method": "Learned potentials made this structure. NEP89 quenched the two films, and PET-MAD relaxed them, and then, with every mass set to 25 u, melted the middle of the stack at 5000 K, held it at 3200 K for 4.5 ps, cooled it to 1400 K in 9 ps and then to 100 K, and relaxed it. r²SCAN in our DFT code at 500 eV (PAW, Γ point, dipole correction) then relaxed it for up to 12 steps, towards 0.12 eV/Å. Atoms tagged 0 stayed where the potentials put them, and those tagged 2 moved as one body. The undoped stacks' and crystalline oxides' values were calculated beforehand in our DFT code, with the same PAW files. A threshold shift is the vacuum step of a blank, which is the same stack with a layer of HfO₂, less this stack's. The learned potential is poor for open 4f shells, so it melted Y in place of Ho, and only the DFT relaxation tells the two apart. There Ho is trivalent, with its 4f electrons held in the core, so their levels are left out of the gap.", "check_against_measurements": "This method missed its check: for six elements, differences between mean shifts were 0.32 V off, where 0.25 was allowed and predicting no change gives 0.44. That supports a large change's direction, and not its size. The other quantities are unchecked. Measured with Al alone, in other stacks: +40 mV for each 10¹⁴/cm² (Suarez-Segovia et al., IEEE Electron Device Letters), and +0.12 V for 0.56 nm of its oxide (Zheng et al., IEEE Transactions on Electron Devices, 2022). No measured shift was compared for Ho.", "limits": "There is no silicon channel, gate metal or fixed charge, and the layer was put at the interface by hand. The potentials have no explicit long-range electrostatics. PET-MAD's energies favour large dipoles more than r²SCAN's do, so it probably exaggerates differences between layers. The slab's free faces can set its gap. The melt's height is fixed by an assumed volume for each oxide, which the added thickness mostly repeats.", "note": "This is one small glass. Its step scatters from glass to glass by 0.6 to 1.2 V, depending on the layer, so only the mean of many is a prediction. A state's shares are as our DFT code divides it among the atoms, and another division would give other shares.", "caution": "Some of these results are doubtful; see the notes after them.", "zero_of_the_shifts": "The blank only adds HfO₂ to HfO₂, which should shift nothing, yet its vacuum step lies 0.26 ± 0.05 V from that of the stack with no layer, for an unknown cause. So the zero of these shifts is unsure by about that much, and those from the blank were mostly more negative than the measured ones.", "threshold_shift_of_all_cells_V": {"mean": 0.084, "standard_error": 0.072, "cells": 127, "mean_from_the_stack_with_no_layer": 0.348}, "r2SCAN": {"vacuum_step_hafnia_less_silica_eV": -1.542, "slab_gap_eV": 4.392, "highest_filled_state_shares": {"Si": 0.04, "O": 0.95, "Hf": 0.0, "Al": 0.0, "Ho": 0.02}, "lowest_empty_state_shares": {"Si": 0.0, "O": 0.4, "Hf": 0.6, "Al": 0.0, "Ho": 0.0}, "threshold_shift_V": 0.294, "largest_force_left_eV_per_angstrom": 0.11, "dopants": {"Al": {"effective_coordination_number": 4.2, "oxygen_bond_angstrom": 1.796, "share_of_its_oxygens_on_Si": 0.43, "share_of_its_oxygens_on_Hf": 0.62}, "Ho": {"effective_coordination_number": 4.64, "oxygen_bond_angstrom": 2.235, "share_of_its_oxygens_on_Si": 0.75, "share_of_its_oxygens_on_Hf": 0.12}}, "Si_O_Si_bridges": 41, "oxygens_on_one_Si": 14, "O_O_bonds": 0}, "structure_from_the_learned_potentials": {"cell_angstrom": [10.5, 10.5, 29.0], "elements": "Si O O O O O O Si O Si O O Si O Si Si O O O O O O O Si O Si Si Si O Si O O Si O Si O O O Si Si O O O O O O Si Si O O O O O O Si Si O O O O O Si Si O O O O Si O Si O Si Hf O O Hf O O Hf Hf Hf O O Hf O O Hf O O O O O O Hf Hf O O Hf O O O O O O O O Hf O O Hf O O Hf Hf O O Hf O O O O O O Hf O Hf O O O Hf O O O Hf Hf Hf Hf O O O O O Hf Hf O O Al Al O O Ho O Al O O Al Ho O Al O O O O Al", "tags": "11101010101011101001100101010110001111101001011000011100110100110100000121111222111222112121221211121112111222122122121122212111121221212121222211111111111111111111", "positions_angstrom": [[6.845, 4.054, 11.842], [2.927, 10.172, 11.388], [0.958, 6.392, 13.882], [4.388, 4.452, 6.304], [5.55, 8.321, 11.128], [7.135, 4.186, 6.237], [2.141, 2.14, 12.054], [8.097, 5.47, 6.612], [6.989, 2.534, 12.332], [2.338, 1.19, 6.048], [6.414, 1.299, 10.038], [5.652, 2.505, 7.681], [5.471, 7.326, 9.883], [6.939, 6.546, 10.142], [10.081, 7.263, 14.117], [0.326, 8.301, 8.673], [0.213, 9.916, 11.296], [5.387, 7.601, 8.281], [7.51, 8.94, 7.215], [6.889, 10.492, 12.341], [4.151, 6.153, 12.856], [2.685, 3.723, 8.016], [7.8, 0.941, 7.805], [1.481, 3.446, 11.291], [9.202, 10.196, 5.659], [6.241, 1.273, 11.641], [0.176, 9.542, 5.991], [4.024, 5.353, 11.423], [9.549, 5.746, 5.911], [3.276, 1.257, 11.319], [9.337, 7.762, 12.665], [5.148, 8.707, 6.02], [6.307, 1.23, 8.453], [0.181, 9.492, 7.605], [1.722, 9.265, 10.923], [5.31, 4.343, 11.417], [9.748, 7.994, 9.889], [4.196, 6.353, 10.168], [7.346, 5.192, 9.327], [5.132, 10.328, 6.276], [5.304, 8.91, 17.058], [1.743, 5.409, 6.076], [5.978, 4.854, 8.518], [2.693, 4.525, 11.179], [0.517, 6.892, 7.883], [3.407, 1.718, 9.755], [3.704, 9.251, 16.62], [0.481, 6.482, 6.309], [0.49, 7.967, 5.523], [2.345, 2.781, 5.59], [3.814, 0.568, 5.73], [3.291, 8.23, 15.459], [1.734, 8.82, 9.367], [0.337, 4.172, 12.103], [2.765, 4.144, 6.446], [6.256, 7.944, 6.951], [7.762, 4.165, 10.495], [6.822, 8.912, 14.317], [8.501, 5.274, 8.188], [4.688, 1.407, 12.043], [6.557, 0.323, 5.613], [7.849, 10.387, 6.544], [7.347, 10.433, 13.903], [1.305, 7.861, 11.688], [1.267, 0.123, 5.418], [1.101, 2.849, 9.8], [5.297, 0.058, 7.902], [2.272, 2.344, 8.761], [1.971, 1.234, 7.632], [5.749, 4.013, 7.127], [7.004, 6.656, 6.332], [10.216, 8.34, 11.434], [10.025, 2.222, 23.146], [1.706, 2.344, 17.389], [1.004, 0.991, 15.098], [0.808, 5.934, 19.322], [7.692, 9.35, 18.266], [3.627, 3.971, 23.573], [2.185, 7.47, 22.051], [4.776, 5.719, 23.139], [3.037, 4.035, 17.834], [4.812, 0.318, 19.362], [10.41, 7.869, 18.665], [10.023, 5.721, 23.155], [6.025, 5.72, 21.554], [6.067, 0.469, 23.52], [8.176, 3.988, 18.258], [4.233, 4.441, 19.385], [8.876, 7.473, 23.582], [3.781, 0.316, 16.139], [8.879, 0.478, 23.581], [9.538, 2.59, 18.779], [8.876, 3.97, 23.576], [4.774, 9.217, 23.145], [8.517, 7.419, 18.286], [0.775, 9.215, 21.57], [3.676, 2.667, 15.242], [5.422, 2.176, 15.938], [7.925, 7.49, 16.472], [0.818, 3.973, 23.519], [7.282, 0.682, 19.954], [7.267, 7.366, 19.894], [6.445, 3.945, 15.43], [3.303, 9.218, 21.757], [4.58, 2.547, 17.768], [9.392, 0.812, 16.44], [10.3, 2.717, 15.727], [8.554, 2.223, 21.757], [0.819, 0.472, 23.519], [7.44, 7.472, 22.048], [4.737, 7.574, 19.399], [3.627, 7.47, 23.572], [10.026, 9.221, 23.156], [1.359, 9.219, 19.313], [8.554, 9.224, 21.77], [3.299, 5.72, 21.756], [8.564, 0.665, 18.276], [0.782, 2.22, 21.564], [6.973, 3.934, 19.915], [9.331, 5.533, 18.863], [0.773, 5.724, 21.568], [3.306, 2.219, 21.763], [6.068, 3.976, 23.52], [5.718, 2.065, 19.43], [3.628, 0.468, 23.576], [0.9, 2.012, 19.383], [6.532, 0.923, 14.896], [7.065, 2.137, 17.789], [1.146, 4.0, 15.078], [7.441, 0.473, 22.053], [2.015, 7.411, 19.993], [8.552, 5.723, 21.766], [6.067, 7.466, 23.515], [5.882, 9.194, 19.363], [7.438, 3.973, 22.048], [5.588, 5.838, 19.565], [4.774, 2.22, 23.152], [1.658, 3.915, 19.732], [6.028, 2.226, 21.569], [9.344, 3.337, 14.091], [0.817, 7.472, 23.529], [6.028, 9.216, 21.562], [2.189, 3.969, 22.047], [2.19, 0.469, 22.049], [2.129, 0.542, 19.967], [4.052, 5.164, 16.501], [5.75, 5.371, 16.225], [6.447, 8.162, 15.874], [7.241, 5.06, 13.056], [10.345, 8.544, 15.044], [2.994, 6.272, 14.808], [8.848, 4.029, 16.391], [10.139, 10.295, 15.115], [2.599, 9.213, 17.811], [5.742, 6.714, 15.114], [2.516, 1.506, 15.855], [6.255, 7.219, 12.865], [10.348, 0.164, 19.037], [8.067, 4.459, 14.654], [9.21, 5.905, 14.473], [8.923, 0.093, 13.935], [1.699, 5.534, 17.666], [6.626, 5.505, 17.788], [0.155, 4.689, 13.749]]}, "structure_after_r2SCAN": {"cell_angstrom": [10.5, 10.5, 29.0], "elements": "Si O O O O O O Si O Si O O Si O Si Si O O O O O O O Si O Si Si Si O Si O O Si O Si O O O Si Si O O O O O O Si Si O O O O O O Si Si O O O O O Si Si O O O O Si O Si O Si Hf O O Hf O O Hf Hf Hf O O Hf O O Hf O O O O O O Hf Hf O O Hf O O O O O O O O Hf O O Hf O O Hf Hf O O Hf O O O O O O Hf O Hf O O O Hf O O O Hf Hf Hf Hf O O O O O Hf Hf O O Al Al O O Ho O Al O O Al Ho O Al O O O O Al", "tags": "11101010101011101001100101010110001111101001011000011100110100110100000121111222111222112121221211121112111222122122121122212111121221212121222211111111111111111111", "positions_angstrom": [[6.805, 3.957, 11.78], [2.959, 10.096, 11.391], [0.977, 6.155, 13.875], [4.388, 4.452, 6.304], [5.424, 8.235, 11.121], [7.135, 4.186, 6.237], [2.087, 2.043, 12.022], [8.097, 5.47, 6.612], [6.97, 2.455, 12.312], [2.338, 1.19, 6.048], [6.389, 1.278, 10.034], [5.652, 2.505, 7.681], [5.416, 7.264, 9.859], [6.896, 6.501, 10.178], [10.094, 7.02, 14.085], [0.326, 8.301, 8.673], [0.262, 9.777, 11.414], [5.387, 7.601, 8.281], [7.51, 8.94, 7.215], [6.839, 10.388, 12.264], [4.111, 6.022, 12.751], [2.685, 3.723, 8.016], [7.8, 0.941, 7.805], [1.428, 3.341, 11.246], [9.202, 10.196, 5.659], [6.207, 1.204, 11.627], [0.176, 9.542, 5.991], [3.981, 5.224, 11.322], [9.549, 5.746, 5.911], [3.257, 1.19, 11.307], [9.401, 7.546, 12.635], [5.148, 8.707, 6.02], [6.307, 1.23, 8.453], [0.181, 9.492, 7.605], [1.758, 9.17, 10.948], [5.276, 4.223, 11.328], [9.761, 7.964, 9.894], [4.171, 6.239, 10.085], [7.347, 5.176, 9.327], [5.132, 10.328, 6.276], [5.194, 8.744, 16.931], [1.743, 5.409, 6.076], [5.978, 4.854, 8.518], [2.651, 4.401, 11.09], [0.517, 6.892, 7.883], [3.394, 1.697, 9.76], [3.608, 9.111, 16.472], [0.481, 6.482, 6.309], [0.49, 7.967, 5.523], [2.345, 2.781, 5.59], [3.814, 0.568, 5.73], [3.223, 8.115, 15.281], [1.73, 8.821, 9.369], [0.289, 4.066, 12.054], [2.765, 4.144, 6.446], [6.256, 7.944, 6.951], [7.751, 4.11, 10.462], [6.695, 8.717, 14.19], [8.501, 5.274, 8.188], [4.663, 1.363, 12.05], [6.557, 0.323, 5.613], [7.849, 10.387, 6.544], [7.283, 10.223, 13.817], [1.37, 7.71, 11.631], [1.267, 0.123, 5.418], [1.046, 2.77, 9.754], [5.297, 0.058, 7.902], [2.272, 2.344, 8.761], [1.971, 1.234, 7.632], [5.749, 4.013, 7.127], [7.004, 6.656, 6.332], [10.272, 8.198, 11.442], [9.914, 2.018, 22.991], [1.666, 2.108, 17.294], [0.917, 0.735, 14.995], [0.697, 5.737, 19.17], [7.596, 9.124, 18.118], [3.516, 3.766, 23.418], [2.074, 7.265, 21.896], [4.665, 5.515, 22.984], [2.931, 3.825, 17.724], [4.728, 0.119, 19.199], [10.293, 7.66, 18.504], [9.912, 5.517, 23.0], [5.914, 5.516, 21.399], [5.956, 0.264, 23.365], [8.084, 3.762, 18.112], [4.177, 4.174, 19.271], [8.765, 7.268, 23.426], [3.701, 0.172, 16.001], [8.768, 0.274, 23.426], [9.453, 2.373, 18.605], [8.766, 3.766, 23.421], [4.663, 9.012, 22.99], [8.409, 7.186, 18.116], [0.664, 9.01, 21.414], [3.581, 2.491, 15.059], [5.301, 1.978, 15.774], [7.798, 7.274, 16.302], [0.707, 3.768, 23.364], [7.176, 0.473, 19.811], [7.174, 7.153, 19.742], [6.338, 3.76, 15.277], [3.192, 9.014, 21.602], [4.492, 2.356, 17.596], [9.296, 0.525, 16.326], [10.109, 2.42, 15.542], [8.444, 2.018, 21.602], [0.708, 0.267, 23.364], [7.33, 7.267, 21.893], [4.654, 7.35, 19.232], [3.516, 7.265, 23.417], [9.915, 9.016, 23.002], [1.242, 9.011, 19.15], [8.443, 9.019, 21.615], [3.188, 5.515, 21.601], [8.455, 0.444, 18.155], [0.671, 2.016, 21.409], [6.888, 3.731, 19.77], [9.236, 5.312, 18.697], [0.662, 5.52, 21.413], [3.195, 2.014, 21.608], [5.957, 3.772, 23.365], [5.604, 1.874, 19.271], [3.517, 0.263, 23.421], [0.802, 1.798, 19.23], [6.502, 0.724, 14.818], [6.971, 1.928, 17.654], [1.019, 3.661, 15.018], [7.33, 0.268, 21.898], [1.904, 7.217, 19.837], [8.442, 5.518, 21.612], [5.956, 7.262, 23.36], [5.784, 8.982, 19.204], [7.327, 3.768, 21.893], [5.502, 5.615, 19.415], [4.663, 2.015, 22.997], [1.572, 3.714, 19.592], [5.917, 2.022, 21.414], [9.222, 3.119, 13.932], [0.706, 7.267, 23.374], [5.917, 9.011, 21.408], [2.078, 3.765, 21.892], [2.08, 0.264, 21.894], [2.024, 0.326, 19.816], [3.957, 4.966, 16.398], [5.65, 5.163, 16.097], [6.315, 7.972, 15.75], [7.177, 4.974, 12.992], [10.321, 8.283, 15.042], [3.033, 6.147, 14.698], [8.724, 3.786, 16.239], [10.086, 10.02, 15.027], [2.482, 9.034, 17.639], [5.57, 6.534, 15.012], [2.412, 1.352, 15.702], [6.151, 7.061, 12.766], [10.232, -0.042, 18.932], [7.986, 4.269, 14.538], [9.215, 5.661, 14.41], [8.864, -0.204, 13.848], [1.609, 5.335, 17.536], [6.545, 5.292, 17.64], [0.11, 4.48, 13.719]]}, "notes_on_the_results": {"known_limit": "Where our DFT code holds a lanthanide's 4f shell in the core, it uses pslibrary's PAW files with an added f projector. That projector was set by agreement with VASP, so a repeat in VASP isn't wholly independent. "}, "run_times": ["melt and quench of 2 cells with the learned potential PET-MAD, 64 runs (164 atoms): 3,241 to 6,886 s each on 4 vCPUs (AMD EPYC, Intel Xeon).", "r²SCAN relaxation in our DFT code, 128 runs (164 atoms): 120 to 968 s each on 16 vCPUs (AMD EPYC, Intel Xeon).", "HSE06 single point in our DFT code, 4 runs (164 atoms): 566 to 756 s each on 16 vCPUs (AMD EPYC, Intel Xeon)."]}